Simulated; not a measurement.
{"formula": "CuSeO4", "space_group": "Pnma", "property": "dielectric response", "method": {"name": "r²SCAN finite displacements for the vibrations and the Born charges, by forces and Berry phases, and HSE06 perturbation theory for the electronic permittivity, at 0 K, in its magnetic order", "program": "dft", "known_error": "In our tests of this method on magnetic insulators in which HSE06 gave a value, most of them with a U, the electronic permittivity was typically 5% from the measured one (12 crystals, whose mean errors reached 10%), and the static one typically 7% (15, many measured at room temperature, whose mean errors reached 21%)."}, "notes": ["Perturbation theory here doesn't take r²SCAN with spin, so the electronic permittivity is HSE06's, on the same structure.", "The indices and the reflectance, at normal incidence, hold well below the gap and above the vibrations, and the polarisability is by Clausius and Mossotti's relation. A single permittivity is a mean over directions, and the single index and the reflectance follow from the mean electronic permittivity. The principal indices are listed lowest first, and the birefringence is their spread.", "Tensors have x along a and y in the plane of a and b, and a Born tensor is that of the atom at its site's listed position, with a row for each direction of the field. An element's sites are numbered in the structure's order.", "The listed frequencies are harmonic, at Γ and transverse, with each degenerate set given once. Stability away from Γ wasn't calculated.", "The remaining notes are on the crystal's structure and ground state.", "r²SCAN can choose the wrong magnetic order, or give one to a crystal that really has none."], "caution": "Some of these results are doubtful; see the notes after them.", "values": {"static_permittivity": 7.41, "electronic_permittivity": 3.36, "ionic_permittivity": 4.05, "refractive_index": 1.83, "principal_refractive_indices": [1.823, 1.827, 1.849], "birefringence": 0.025, "reflectance_below_the_gap": 0.086, "electronic_polarisability_Å3_per_formula_unit": 7.82, "static_permittivity_tensor": [[8.34, 0, 0], [0, 6.56, 0], [0, 0, 7.33]], "electronic_permittivity_tensor": [[3.42, 0, 0], [0, 3.34, 0], [0, 0, 3.32]], "born_charges_e": [{"site": "Cu", "mean": 2.27, "tensor": [[2.26, -0.41, 0.24], [0.08, 2.22, 0.56], [0.03, -0.14, 2.32]]}, {"site": "Se", "mean": 3.96, "tensor": [[4.34, 0, -0.05], [0, 3.64, 0], [0.76, 0, 3.91]]}, {"site": "O1", "mean": -1.46, "tensor": [[-1.19, 0, 0.55], [0, -1.16, 0], [0.44, 0, -2.02]]}, {"site": "O2", "mean": -1.72, "tensor": [[-2.81, 0, 0.03], [0, -1.47, 0], [-0.5, 0, -0.89]]}, {"site": "O3", "mean": -1.52, "tensor": [[-1.3, -0.49, -0.53], [-0.47, -1.62, -0.73], [-0.56, -0.68, -1.66]]}], "infrared_active_frequencies_cm-1": [63, 85, 129, 135, 148, 155, 164, 184, 199, 217, 219, 240, 270, 292, 331, 351, 359, 368, 377, 429, 463, 479, 511, 709, 721, 843, 848, 849, 889, 891], "permittivity_that_each_adds": [0.03, 0.22, 0.39, 0.62, 0.14, 0.28, 0.04, 0.03, 0.24, 0.17, 0.01, 0.13, 0.13, 0.02, 0.16, 0.0, 0.1, 0.19, 0.0, 0.06, 0.11, 0.08, 0.18, 0.3, 0.03, 0.09, 0.05, 0.15, 0.12, 0.0], "other_optical_frequencies_cm-1": [79, 86, 87, 121, 123, 135, 139, 162, 162, 169, 173, 178, 199, 210, 217, 286, 299, 304, 333, 354, 357, 376, 378, 389, 422, 425, 430, 486, 500, 546, 687, 753, 838, 852, 862, 870, 878, 879, 898], "highest_polar_longitudinal_frequency_cm-1": 962}, "structure": {"cell": {"a": 8.811, "b": 6.752, "c": 5.002}, "sites": [["Cu", "4a", 0, 0, 0], ["Se", "4c", 0.1848, 0.25, 0.4473], ["O", "4c", 0.1267, 0.25, 0.7553], ["O", "4c", 0.3773, 0.25, 0.4209], ["O", "8d", 0.1323, 0.0444, 0.2959]], "relaxed_in": "r²SCAN", "starting_structure": "a calculated one from the Materials Project"}, "ground_state": {"method": "r²SCAN", "program": "dft", "energy_above_hull_meV_per_atom": 0, "magnetic_order": "antiferromagnetic"}, "notes_on_the_results": {"notes": ["Of the 4.05 that the ions add to the mean permittivity, 0.62 comes from the vibration at 135 cm⁻¹ (kinetic energy 66% Cu and 25% O) and 0.39 from that at 129 cm⁻¹ (70% O, 18% Cu and 12% Se). The lowest vibration that adds 0.1 or more is at 85 cm⁻¹ (92% Cu), and adds 0.22. The polar vibrations' mean frequency, weighted by what each adds and taken over inverse squares, is 177 cm⁻¹. That leaves out those under 85 cm⁻¹, which together add only 0.03.", "The lowest optical vibration's kinetic energy is 35% O, 34% Cu and 31% Se, and the highest one's 85% O and 15% Se.", "Where the gap without exact exchange is narrow or closed, as it is here, HSE06's electronic permittivity can be far off.", "The structure's symmetry forbids piezoelectricity.", "For comparison, the crystal was relaxed again and calculated wholly in PBEsol, with a U of 7 eV on Cu. Its volume there is 0.1% larger. Its gap on the k-mesh is then 2.01 eV. That gives a mean electronic permittivity of 4.17 and a static one of 8.82, with the lowest vibration at 60 cm⁻¹. That relaxation, and any run in PBEsol with phonons or Berry phases, count in this record's times, but not in its values.", "The remaining notes are on the crystal's structure and ground state.", "Without a U, the gap in r²SCAN of a compound with moments on an open d shell can be several times too narrow."]}, "run_times": {"this_property": ["r²SCAN finite-difference Γ-point phonons with their ground state (24 atoms, 72 k-points, spin-polarised): 11 min on 16 vCPUs (AMD EPYC).", "r²SCAN single point with Berry-phase polarisation, 22 runs (24 atoms, 240 k-points, spin-polarised): 33 s to 1.8 min each on 16 vCPUs (AMD EPYC), summing to 32 min.", "HSE06 single point (24 atoms, 36 k-points, spin-polarised): 68 s on 16 vCPUs (AMD EPYC).", "HSE06 DFPT permittivity and Born charges with their ground state (24 atoms, 36 k-points, further k-points of its own for the field's response, spin-polarised): 9.8 min on 32 vCPUs (AMD EPYC).", "PBEsol+U single point, 4 runs (24 atoms, spin-polarised): from 18 s to 28 s (both of those: 36 k-points) on 4 vCPUs (AMD EPYC), summing to 83 s.", "PBEsol+U single point (24 atoms, 120 k-points, spin-polarised): 21 s on 16 vCPUs (AMD EPYC).", "PBEsol+U search for the lowest filling of the orbitals, 2 runs (24 atoms, 12 k-points, spin-polarised, light settings): 13 to 63 s each on 4 vCPUs (AMD EPYC).", "PBEsol+U relaxation (24 atoms, 36 k-points, spin-polarised, 6 steps): 17 s on 16 vCPUs (AMD EPYC).", "PBEsol+U single point with band energies, 3 runs (24 atoms, 120 k-points, spin-polarised): from 21 s (bands at 34 k-points) to 31 s (bands at 84 k-points) on 16 vCPUs (AMD EPYC), summing to 80 s.", "PBEsol+U DFPT Γ-point phonons, permittivity and Born charges with their ground state (24 atoms, 48 k-points, further k-points of its own for the field's response, spin-polarised): 2.7 min on 16 vCPUs (AMD EPYC).", "Together these used 18 vCPU-hours."]}}